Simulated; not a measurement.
{"formula": "MoFe2Ge3", "space_group": "Pmc2_1", "property": "magnetic ground state among collinear orders", "method": {"name": "r²SCAN", "program": "dft", "known_error": "On metals of V to Ni other than oxides and halides in our tests, it told rightly whether a magnet has a net moment or is an antiferromagnet in 82 of 96, made strong magnets' net moments 14% too large on average, and gave moments to 13 of 22 that have no magnetic order. Its competing phases and elements may have used any of our builds. Put on one zero, their energies agreed within 0.13 meV per atom in nine of ten, but about one magnetic run in fifty ended in another state."}, "notes": ["The moments are spins alone, and a site's is that within a sphere whose radius is about 0.4 of its atom's shortest bond.", "A label such as Fe1 counts that element's sites, in the structure's order.", "Moments that are too large can reverse the polarisation's sign, as they do in iron.", "r²SCAN puts the magnetic metals Cr, Fe and Co too low in energy beside many of their compounds, so one that has been made can seem unstable, most of all where that element is among its competing phases.", "In our tests r²SCAN made most magnetic metals' net moments too large, a few by over half. A weak moment can be several times too large, and even a large one may not be real."], "caution": "Some of these results are doubtful; see the notes after them.", "values": {"magnetic_order": "ferromagnetic", "kind_of_order_is_decided_in_this_method": true, "net_moment_μB_per_formula_unit": 4.34, "magnetisation_T": 0.58, "site_moments_μB": {"Mo": -0.09, "Fe1": 2.47, "Fe2": 2.39, "Ge1": -0.07, "Ge2": -0.04, "Ge3": -0.07}, "spin_polarisation_at_fermi_level_percent": -8, "list_of_orders": [{"order": "parallel spins", "energy_meV_per_magnetic_atom": 0}, {"order": "spins opposed in none of the Fe1–Fe2 pairs at 2.56 Å, half of the Fe2–Fe2 pairs at 2.98 Å and half of the Fe1–Fe1 pairs at 5.07 Å", "energy_meV_per_magnetic_atom": 13.5}, {"order": "spins opposed in none of the Fe1–Fe2 pairs at 2.56 Å, none of the Fe2–Fe2 pairs at 2.98 Å and all of the Fe1–Fe1 pairs at 5.07 Å", "energy_meV_per_magnetic_atom": 32}, {"order": "spins opposed in all of the Fe1–Fe2 pairs at 2.56 Å, none of the Fe2–Fe2 pairs at 2.98 Å and none of the Fe1–Fe1 pairs at 5.07 Å", "energy_meV_per_magnetic_atom": 240}]}, "structure": {"cell": {"a": 3.476, "b": 8.945, "c": 5.625}, "sites": [["Mo", "2a", 0, 0.1, 0], ["Fe", "2a", 0, 0.2357, 0.4899], ["Fe", "2b", 0.5, 0.4457, 0.5136], ["Ge", "2a", 0, 0.3905, 0.8374], ["Ge", "2b", 0.5, 0.0822, 0.6661], ["Ge", "2b", 0.5, 0.2836, 0.1765]], "relaxed_in": "r²SCAN", "starting_structure": "a calculated one from the Alexandria database"}, "ground_state": {"method": "r²SCAN", "program": "dft", "energy_above_hull_meV_per_atom": 116}, "notes_on_the_results": {"notes": ["By their coarse meshes of k-points, the list's energies can be several meV off.", "The polarisation is averaged over about 0.1 eV, and is negative since it favours the minority spin.", "This is the lowest state found from 24 collinear starts. The list's distances and energies, per Fe, are from rougher runs with fewer k-points, on the structure relaxed from parallel spins. With the two compared states relaxed and with the full k-points, the best other state lies 9.7 meV per Fe higher. The list leaves out further states, from +36 up."]}}